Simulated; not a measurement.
{"reaction": "NbEtCl4 → NbCl4 + Et", "what": "Loss of Et from tetrachloro(ethyl)niobium as a radical, in the gas", "ligands": {"Et": "ethyl"}, "about": "Each species is calculated as one uncharged molecule in vacuum, in its lowest form found, whatever its form in a real solid, liquid or vapour. Molecules are chosen to fill series, and some have never been made.", "series": ["Loss of X from NbCl4X as a radical, in the gas", "Loss of Et from NbEtZ4 as a radical, in the gas"], "method": {"program": "The DFT code, in Gaussian basis sets, with all electrons and scalar relativity (X2C).", "structures": "Shapes, conformers and spins were searched with the learned potential OrbMol-v2. The lowest few of each spin were then relaxed in PBE0-D3(BJ), which also gave the harmonic vibrations. That used x2c-TZVPPall on C and H, and the energies' basis on other atoms.", "energies": "Single points on those structures, each with a search for lower electronic states, in x2c-TZVPPall (quadruple zeta from K on) with added diffuse functions, and with no counterpoise correction. Open shells are unrestricted, and so is a singlet where that lowers it. Each species has the spin that is lowest in ωB97M-V, which is the main method. ωB97M(2) is a double hybrid. Its second-order term can fail badly for a partly filled d shell, above all in the first row.", "CCSD(T)": "On restricted Hartree–Fock orbitals, in x2c-TZVPPall, plus MP2's change on going to x2c-QZVPPall with added diffuse functions. Hf to Hg instead have cc-pwCVTZ-PP and cc-pwCVQZ-PP, with core potentials. The valence is correlated, with any shells just under it, and the rest is frozen. It isn't extrapolated to a complete basis.", "thermal_terms": "An ideal gas at 1 bar, of rigid rotors with PBE0-D3(BJ)'s unscaled harmonic vibrations. The entropy of modes under about 100 cm⁻¹ is damped by Grimme's formula. Only one conformer counts, so entropies and free energies of floppy molecules are rough. All the methods share these terms, and the spin–orbit shift.", "charges_and_bond_orders": "Intrinsic charges and spin populations come from the DFT code's own form of intrinsic atomic orbitals, and bond orders are Wiberg–Mayer indices in similar orbitals.", "spin_orbit_coupling": "Its shift is that of self-consistent two-component PBE0, in a triple-zeta basis with spin–orbit core potentials on heavy atoms. A light degenerate radical has its first-order lowering instead, and a free F, Cl or Br atom has its hydride's shift plus that lowering (an atom's from the DFT code's built-in PBE atom)."}, "check_against_measurements": "This reaction counts as unchecked, as the check had too few cases like it. On 30 measured transition metals' bond enthalpies (nearly all to F, Cl or methyl, and none of them to Zr or Hf), ωB97M-V is off by a mean of 18 kJ/mol (4.8%), and passes the marks that were set beforehand.", "check_of_the_search": "Of 139 random reactions that were searched again, with 2.5 times the effort and other random starts, 0 of 263 species and 2 of 32 saddles came out over 4 kJ/mol lower. The largest fall in a barrier was 41 kJ/mol (13%). The reaction enthalpies moved by a mean of 0.1 kJ/mol (0.04%). That leaves out 1 whose repeat hadn't ended.", "products_less_reactants": {"enthalpy_at_298_K_kJ_per_mol": {"ωB97M-V": 145.4, "PBE0-D3(BJ)": 148.5, "r²SCAN-D4": 149.5, "ωB97M(2)": 161.1, "CCSD(T)": 161.8}, "agreement": "The 5 values agree on its sign. They span 16 kJ/mol, or 11% of ωB97M-V's.", "its_parts_kJ_per_mol": {"ωB97M-V electronic energy": 157.5, "spin–orbit shift": -0.2, "PBE0-D3(BJ) zero-point energy": -15.7, "heating to 298 K": 3.8}, "PBE0-D3(BJ)_entropy_at_298_K_J_per_mol_K": 192, "ωB97M-V_Gibbs_energy_at_1_bar_kJ_per_mol": {"298 K": 88, "500 K": 50, "700 K": 12}, "D3(BJ)_dispersion's_part_of_PBE0's_value_kJ_per_mol": 18.1}, "the_broken_bond_in_PBE0-D3(BJ)": {"ligand": "Et", "distances_Å": {"Nb–C": 2.154}, "bond_order": 0.9, "relaxed_force_constant_N_per_m": 172, "ligand's_intrinsic_charge_e": -0.14, "ligand's_Bader_charge_e": -0.23, "electronic_energy_to_part_the_unrelaxed_fragments_kJ_per_mol": 258, "their_relaxation_afterwards_kJ_per_mol": {"the rest": -73, "the ligand": -25}}, "ceilings_on_the_rate": {"method": "A rough ceiling, as no path was searched: the equilibrium constant, times the rate at which the two products would rejoin if every collision of hard spheres 5 Å across did so, and at most kT/h. A barrier to rejoining, a change of spin or the need to line up makes the real rate lower, perhaps by powers of ten. It's the forward rate alone, in the high-pressure limit, so a small molecule at a reactor's pressure can be far slower, and a surface far faster. The rates aren't checked against measurements, and an error of 10 kJ/mol changes one 8-fold at 300 °C. The methods share their entropies, whose error can be tenfold too, and isn't in the spread.", "200 °C": {"log10_of_the_rate_per_s": {"ωB97M-V": 3.8, "PBE0-D3(BJ)": 3.5, "r²SCAN-D4": 3.4, "ωB97M(2)": 2.1, "CCSD(T)": 2.0}, "spread_across_methods_in_powers_of_ten": 1.8, "in_ωB97M-V": {"set_by": "the products' parting", "ΔH_kJ_per_mol": 144, "log10_of_the_prefactor_of_exp(−ΔH/RT)_per_s": 19.8}}, "300 °C": {"log10_of_the_rate_per_s": {"ωB97M-V": 6.6, "PBE0-D3(BJ)": 6.3, "r²SCAN-D4": 6.2, "ωB97M(2)": 5.1, "CCSD(T)": 5.1}, "spread_across_methods_in_powers_of_ten": 1.5, "in_ωB97M-V": {"set_by": "the products' parting", "ΔH_kJ_per_mol": 144, "log10_of_the_prefactor_of_exp(−ΔH/RT)_per_s": 19.6}}, "400 °C": {"log10_of_the_rate_per_s": {"ωB97M-V": 8.5, "PBE0-D3(BJ)": 8.2, "r²SCAN-D4": 8.1, "ωB97M(2)": 7.2, "CCSD(T)": 7.2}, "spread_across_methods_in_powers_of_ten": 1.3, "in_ωB97M-V": {"set_by": "the products' parting", "ΔH_kJ_per_mol": 143, "log10_of_the_prefactor_of_exp(−ΔH/RT)_per_s": 19.5}}}, "species": [{"species": "NbEtCl4", "name": "tetrachloro(ethyl)niobium", "formula": "C2H5Cl4Nb", "spin": "singlet", "starts_relaxed": {"by the learned potential": 24, "by DFT, until clearly higher": 1}, "in_PBE0-D3(BJ)": {"bonds_to_the_centre": [{"ligand": "Et", "count": 1, "distances_Å": {"Nb–C": 2.154}, "bond_order": 0.9, "relaxed_force_constant_N_per_m": 172, "ligand's_intrinsic_charge_e": -0.14}, {"ligand": "Cl", "count": 1, "distances_Å": {"Nb–Cl": 2.261}, "bond_order": 1.07, "relaxed_force_constant_N_per_m": 257, "ligand's_intrinsic_charge_e": -0.25}, {"ligand": "Cl", "count": 2, "distances_Å": {"Nb–Cl": 2.314}, "bond_order": 0.93, "relaxed_force_constant_N_per_m": 209, "ligand's_intrinsic_charge_e": -0.32}, {"ligand": "Cl", "count": 1, "distances_Å": {"Nb–Cl": 2.28}, "bond_order": 1.02, "relaxed_force_constant_N_per_m": 235, "ligand's_intrinsic_charge_e": -0.28}], "angles_degrees": {"C–Nb–Cl": [84, 118, 121], "Cl–Nb–Cl": [92, 95, 121, 167]}, "centre's_charge_e": {"intrinsic": 1.31, "Bader": 2.32}, "dipole_moment_D": 1.88, "highest_filled_level_eV": -8.26, "orbital_gap_eV": 4.58, "zero_point_energy_kJ_per_mol": 184.5, "entropy_at_298_K_J_per_mol_K": 442, "strongest_harmonic_infrared_bands_[cm⁻¹,km/mol]": [[395, 248], [444, 121], [517, 34], [1181, 26], [1488, 14]], "atoms_Å": "Nb 0.000 0.000 0.000; C -1.154 0.044 -2.739; C 0.172 -0.367 -2.116; H -1.989 -0.540 -2.346; H -1.126 -0.122 -3.820; H -1.369 1.103 -2.582; H 1.002 0.224 -2.500; H 0.379 -1.426 -2.263; Cl 1.783 -0.487 1.301; Cl 0.753 2.114 -0.565; Cl -1.921 0.851 0.884; Cl -0.853 -2.150 0.043"}}, {"species": "NbCl4", "name": "niobium tetrachloride", "formula": "Cl4Nb", "spin": "doublet", "⟨S²⟩_in_ωB97M-V": 0.753, "starts_relaxed": {"by the learned potential": 16, "by DFT, until clearly higher": 5}, "in_PBE0-D3(BJ)": {"bonds_to_the_centre": [{"ligand": "Cl", "count": 4, "distances_Å": {"Nb–Cl": 2.266}, "bond_order": 1.05, "relaxed_force_constant_N_per_m": 267, "ligand's_intrinsic_charge_e": -0.29}], "angles_degrees": {"Cl–Nb–Cl": [106, 118]}, "centre's_charge_e": {"intrinsic": 1.18, "Bader": 2.12}, "centre's_intrinsic_spin_population": 0.91, "dipole_moment_D": 0.0, "highest_filled_level_eV": -6.36, "orbital_gap_eV": 2.58, "zero_point_energy_kJ_per_mol": 13.0, "entropy_at_298_K_J_per_mol_K": 378, "strongest_harmonic_infrared_bands_[cm⁻¹,km/mol]": [[109, 4], [415, 103], [442, 233]], "atoms_Å": "Nb 0.000 0.000 0.000; Cl 0.593 -2.025 -0.827; Cl -2.192 0.345 0.462; Cl 0.523 1.496 -1.620; Cl 1.076 0.185 1.986"}}, {"species": "Et", "name": "ethyl radical", "formula": "C2H5", "smiles": "[CH2]C", "spin": "doublet", "⟨S²⟩_in_ωB97M-V": 0.753}], "run_times": ["search over shapes, conformers and spins, with the learned potential OrbMol-v2, 3 runs (5 to 12 atoms): 14 to 49 s each on 4 vCPUs (AMD EPYC, Intel Xeon).", "PBE0-D3(BJ) relaxations and vibrations, in the DFT code (12 atoms): 257 s on 8 vCPUs (AMD EPYC).", "single points in four functionals, with PBE0's charges and bond orders, in the DFT code (12 atoms): 132 s on 8 vCPUs (AMD EPYC).", "PBE0-D3(BJ) relaxations and vibrations, in the DFT code, 2 runs (5 to 7 atoms): 20 to 1,064 s each on 4 vCPUs (AMD EPYC).", "single points in four functionals, with PBE0's charges and bond orders, in the DFT code, 2 runs (5 to 7 atoms): 19 to 100 s each on 4 vCPUs (AMD EPYC).", "PBE0 single points without and with spin–orbit coupling, in the DFT code, 3 runs (5 to 12 atoms): 6 to 57 s each on 4 vCPUs (AMD EPYC).", "CCSD(T) in a triple-zeta basis, and MP2 in a quadruple-zeta one, in the DFT code (12 atoms): 259 s on 16 vCPUs (Intel Xeon).", "CCSD(T) in a triple-zeta basis, and MP2 in a quadruple-zeta one, in the DFT code (5 atoms): 465 s on 8 vCPUs (AMD EPYC).", "CCSD(T) in a triple-zeta basis, and MP2 in a quadruple-zeta one, in the DFT code (7 atoms): 9 s on 4 vCPUs (AMD EPYC).", "PBE0-D3(BJ) single points of the two unrelaxed fragments, in the DFT code (5 atoms): 16 s on 4 vCPUs (AMD EPYC)."]}